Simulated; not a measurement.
{"title": "On GaF₃(01-12) at its sixfold site, Hacac hands one acac to one Ga atom, and leaves with one of the surface's halogen atoms", "sort": "barrier of a ligand exchange", "process": "A model of a step in thermal atomic layer etching. Materials and reagents are varied systematically, so this pair needn't be a known or workable etch.", "equation": "F* + Hacac → acac* + HF", "notation": "A star marks what is bound to the surface. Each gas is the one written molecule, though some would condense or form dimers, as those of Al and Ga do strongly. acac is acetylacetonate.", "surface": "GaF₃(01-12) at its sixfold site. The reacting atom is one of the top Ga atoms, chosen for its bonds to F. It starts with 6 F as neighbours, of which 1 F is terminal. Only paths that hand the ligand to that atom were searched.", "series": [{"series": "On fluorides and fluorinated surfaces, Hacac hands one acac to a metal atom, and leaves with one of the surface's halogen atoms", "what_changes": "the surface", "here": "GaF₃(01-12) at its sixfold site"}, {"series": "On surfaces of GaF₃, Hacac hands one acac to a metal atom, and leaves with one of the surface's halogen atoms", "what_changes": "the face or the site", "here": "GaF₃(01-12) at its sixfold site"}, {"series": "On GaF₃(01-12) at its sixfold site, HL hands one L to one Ga atom, and leaves with one of the surface's halogen atoms", "what_changes": "the ligand L", "here": "acac"}], "method": {"slab": "The slab was cut from the crystal, at r²SCAN+rVV10's lattice, as a stoichiometric and nonpolar one whose ending the learned potential PET-MAD chose. Both its sides were relaxed in r²SCAN+rVV10 before its lowest atoms were held. For this record DFT relaxed all but the 56 held atoms of the slab's 192 (Ga₄₈F₁₄₄), in a periodic cell of 14.21 by 14.21 Å at 86° (2.01 nm²) that is 27.5 Å high.", "dft": "Plane-wave PAW DFT, with a cutoff of 570 eV (around which the plane waves fade out), the Γ point alone, Gaussian smearing of 0.02 eV and a dipole correction. Each gas is one molecule in a box, at the same cutoff. Structures were converged on r²SCAN+rVV10's own forces, to 0.03 eV/Å unless a doubt says otherwise, by our optimiser, in which a learned potential only chooses the next point. Each energy is then a single point with a search for lower electronic states, magnetic ones included. The values in HSE06-D3(BJ), rev-vdW-DF2, RPBE and ωB97M-V are such single points on r²SCAN+rVV10's structures, and not those methods' own minima or saddles. RPBE has no dispersion term, so can put a state that dispersion binds, as it does a large adsorbed molecule, far too high.", "search": "Paths were searched with the potential PET-MAD (PET-MAD-S 1.6, learned from r²SCAN without spin), with D3(BJ) added. From 30 choices of reacting atoms it relaxed 275 poses with the bonds half made, tried to climb from 49 of them to saddles, and drove the bonds from 20 other starts, and found 17 paths, repeats included. The choices were of these sorts: H goes to a terminal F of the same Ga atom; H goes to a bridging F of the same Ga atom; H goes to a bridging F that isn't bonded to that Ga atom; H goes to a terminal F that isn't bonded to that Ga atom. 5 of the lowest paths were then tried in the DFT run that was kept. The record gives one that runs downhill from the gas if there is one, and otherwise the lowest, preferring those without side reactions. A lower path, or another reaction altogether, may exist. Any barrier between the gas and the path's start wasn't searched for in DFT. Where a path's products lie above its saddle, it was ranked mostly by their energy in the potential.", "warnings": "The optimiser's points go through the program's interface for dynamics, which can warn of a trajectory's energy whenever the search jumps to an unrelated structure. A real change of electronic state at a given structure shows against its single point, and is then listed as a doubt."}, "known_errors": ["This sort missed our check against the temperatures at which chlorosilanes begin to exchange Cl for F on fluoride powders, which tests only an order. Over 14 cases, the path's highest point over the free reagent in r²SCAN+rVV10 put 16 of 22 like pairs (73%) in the measured order, where the mark was 75% and chance gives 50%. No other reagent or sort of surface was tested. Si(CH₃)₄, which doesn't react, lay above SiCl₄ on 5 of the 5 fluorides that have both values, where the mark was 5 of 6. No single step's measured barrier was found.", "A search with twice the effort and another seed led DFT to a highest saddle or a product over 0.1 eV lower in 8 of 28 repeated cases (by up to 1.19 eV), and to another sort of outcome in 3. On bare oxides alone, it found a lower one in 4 of 7. A finer k-mesh changed 14 cases' energies by 0.003 eV on average (0.4% of their mean size), and by at most 0.01.", "Molecules and crystals passed our check of the changes between like cases, against measured or tabulated enthalpies, which include the vibrations that these energies lack. r²SCAN+rVV10's mean errors, with their shares of the enthalpies' mean size, were 0.17 eV (5%) for 19 sublimations of halides, 0.10 eV (9%) for 13 gaseous dimers and adducts, 0.31 eV (33%) for 9 gas reactions that each exchange two to four F for Cl (half of it from InF₃ alone) and 0.33 eV (35%) for 4 reactions that form gaseous acetylacetonates. In the first two groups its values mostly lie above the enthalpies. On r²SCAN+rVV10's structures the four shares were 4, 8, 50 and 52% in HSE06-D3(BJ); 11, 10, 39 and 46% in rev-vdW-DF2; 43, 42, 41 and 53% in RPBE; 4, 5, 35 and 24% in ωB97M-V.", "Energies are electronic ones, extrapolated to no smearing, with no zero-point, thermal or entropy terms and no spin–orbit coupling. They hold for this slab and coverage, and the slab's size wasn't varied for this case.", "No deeper bound state was searched for in this case."], "reacting_bonds": {"site_and_mechanism": "H goes to a terminal F of the same Ga atom", "bonds_to_form": ["O194–Ga46", "H193–F182"], "bonds_to_break": ["H193–O200"], "bonds_free_to_break_or_stay": ["F182–Ga46"]}, "outcome": "No saddle was found on this path, and the barrier is unknown. A rough scan of the bonds' lengths rose 0.54 eV above both the path's start and the products apart.", "values": [{"quantity": "barrier", "definition": "No saddle was found, in r²SCAN+rVV10. The other methods didn't test that.", "eV": null}, {"quantity": "adsorption energy", "definition": "The energy of the path's start less that of the reactants apart. It's negative where the gas binds, before it reacts. Only places near the reacting sites were searched.", "eV": {"r²SCAN+rVV10": -2.27, "HSE06-D3(BJ)": -2.02, "rev-vdW-DF2": -1.9, "RPBE": -0.81, "ωB97M-V": -2.22}, "agreement": "The slab's 4 methods with dispersion agree on the sign, and span 0.37 eV, or 16% of r²SCAN+rVV10's value. RPBE, without dispersion, has the same sign as r²SCAN+rVV10."}, {"quantity": "reaction energy", "definition": "The energy of the products apart less that of the reactants apart. It's negative where the step releases energy. The surface after was relaxed from this path's end, and may not be in its lowest form.", "eV": {"r²SCAN+rVV10": -1.23, "HSE06-D3(BJ)": -1.16, "rev-vdW-DF2": -1.01, "RPBE": -0.17, "ωB97M-V": -1.33}, "agreement": "The slab's 4 methods with dispersion agree on the sign, and span 0.32 eV, or 26% of r²SCAN+rVV10's value. RPBE, without dispersion, has the same sign as r²SCAN+rVV10."}], "notes": ["DFT also converged a saddle of a proposed path, at -0.84 eV from the reactants apart, which isn't on the path that is given.", "DFT's first path had to be dragged to its end, at -0.70 eV from the reactants apart in r²SCAN+rVV10, and left the barrier unknown. It then tried the proposed paths that have saddles. That gave a path whose saddles and end reach -0.84 eV, and whose reaction energy is +0.07 eV. It may have had no saddle, or a higher start. It was less sound or not clearly better, so this record gives the first. The first's reaction energy is -1.23 eV."], "states": {"about": "All of these are r²SCAN+rVV10's, unless a key names another method. An atom's number is its place in the cell, and a bonded neighbour is any atom within about 1.3 times the sum of the covalent radii, which at a saddle can be a mere contact. Energies count from the surface before the step, with any arriving gas far away. Stiff vibrations are the harmonic ones above 1300 cm⁻¹, of the atoms around the reacting bonds alone. A slab's gap and edges are those of the whole thin slab at its k-points, surface states and underside included, so they aren't the material's own. Where a molecule has no bound empty level, its LUMO is a state of its box. The dipole is the whole cell's, and is positive where its positive end is on top.", "in_order": [{"state": "the surface before the step", "is": "a minimum", "lengths_Å": {"F182–Ga46": 1.74}, "bonded_neighbours_Å": {"Ga46": "F182 1.74, F141 1.92, F149 1.94, F171 1.94, F168 1.96, F128 1.96", "F182": "Ga46 1.74"}, "bader_charges_e": {"Ga46": 2.22, "F182": -0.72}, "gap_eV": {"r²SCAN+rVV10": 4.49, "HSE06-D3(BJ)": 6.03}, "band_edges_from_the_vacuum_eV": {"r²SCAN+rVV10": {"highest_filled": -10.25, "lowest_empty": -5.76}, "HSE06-D3(BJ)": {"highest_filled": -11.43, "lowest_empty": -5.4}}, "dipole_e_Å": 0.0}, {"state": "the arriving gas", "is": "a molecule of C₅H₈O₂", "lengths_Å": {"H193–O200": 1.03}, "stiff_vibrations_per_cm": [1336, 1555, 1634, 2609], "bonded_neighbours_Å": {"H193": "O200 1.03", "O194": "C195 1.25", "O200": "H193 1.03, C198 1.31"}, "bader_charges_e": {"H193": 0.64, "O194": -1.2, "O200": -1.2}, "homo_lumo_gap_eV": {"r²SCAN+rVV10": 4.08, "HSE06-D3(BJ)": 4.96}}, {"state": "the path's start", "is": "a minimum", "energy_eV": -2.27, "lengths_Å": {"O194–Ga46": 3.42, "H193–F182": 2.77, "H193–O200": 0.99, "F182–Ga46": 1.75}, "stiff_vibrations_per_cm": [1362, 1500, 1511, 3350], "bonded_neighbours_Å": {"Ga46": "F182 1.75, F171 1.90, F141 1.93, F168 1.95, F149 1.95, F128 1.96", "F182": "Ga46 1.75", "H193": "O200 0.99", "O194": "C195 1.29, Ga44 1.91", "O200": "H193 0.99, C198 1.30"}, "bader_charges_e": {"Ga46": 2.22, "F182": -0.73, "H193": 0.65, "O194": -1.24, "O200": -1.17, "sum over the atoms from the gas": 0.17}, "gap_eV": {"r²SCAN+rVV10": 2.64, "HSE06-D3(BJ)": 3.53}, "dipole_e_Å": 1.38, "other_bonds_since_the_reactants": "Ga44–O194 formed"}, {"state": "the path's end", "is": "no minimum, but the point to which the atoms were dragged", "energy_eV": -0.7, "lengths_Å": {"O194–Ga46": 2.22, "H193–F182": 1.08, "H193–O200": 1.34, "F182–Ga46": 1.92}, "other_bonds_since_the_reactants": "Ga44–O194 formed"}, {"state": "the surface after the step", "is": "a minimum", "lengths_Å": {"O194–Ga46": 2.91}, "stiff_vibrations_per_cm": [1386, 1550], "bonded_neighbours_Å": {"Ga46": "O200 1.83, F171 1.88, F149 1.92, F168 1.95, F141 1.96, F128 1.98", "O194": "C195 1.28, Ga44 1.86", "O200": "C198 1.30, Ga46 1.83"}, "bader_charges_e": {"Ga46": 2.22, "O194": -1.26, "O200": -1.26}, "gap_eV": {"r²SCAN+rVV10": 2.54, "HSE06-D3(BJ)": 3.41}, "band_edges_from_the_vacuum_eV": {"r²SCAN+rVV10": {"highest_filled": -7.19, "lowest_empty": -4.65}, "HSE06-D3(BJ)": {"highest_filled": -7.68, "lowest_empty": -4.27}}, "dipole_e_Å": 1.26, "other_bonds_since_the_reactants": "Ga44–O194 and Ga46–O200 formed"}, {"state": "the leaving gas", "is": "a molecule of HF", "lengths_Å": {"H193–F182": 0.92}, "stiff_vibrations_per_cm": [4093], "bonded_neighbours_Å": {"F182": "H193 0.92", "H193": "F182 0.92"}, "bader_charges_e": {"F182": -0.72, "H193": 0.72}, "homo_lumo_gap_eV": {"r²SCAN+rVV10": 9.74, "HSE06-D3(BJ)": 10.74}}]}, "structures": {"about": "Positions in Å of the reacting groups and the atoms that hold them, with the vacuum along +z. The minima and saddles are r²SCAN+rVV10's. The slab is periodic in its plane, so two bonded atoms may be printed a cell apart.", "the path's start": "Ga44 1.26 7.71 14.94; Ga46 4.77 7.79 15.06; F128 5.11 7.22 13.21; F141 6.63 7.32 15.36; F149 4.30 5.93 15.37; F168 5.37 9.55 14.48; F171 3.03 8.13 14.40; F182 4.50 8.30 16.71; H193 2.96 6.03 17.10; O194 1.83 7.28 16.71; C195 1.39 7.59 17.89; C196 0.40 8.68 18.07; C197 1.87 6.89 19.00; C198 2.78 5.85 18.94; C199 3.23 5.09 20.13; O200 3.33 5.46 17.82; H201 0.11 8.76 19.12; H202 -0.49 8.51 17.47; H203 0.84 9.64 17.75; H204 1.48 7.16 19.97; H205 3.08 4.03 19.95; H206 2.71 5.40 21.03; H207 4.31 5.24 20.26", "the surface after the step": "Ga44 1.28 7.72 14.87; Ga46 4.71 7.77 15.05; F128 5.11 7.19 13.20; F141 6.60 7.31 15.32; F149 4.33 5.93 15.43; F168 5.35 9.53 14.48; F171 3.06 8.19 14.26; O194 2.20 7.41 16.46; C195 2.06 7.54 17.72; C196 0.71 7.46 18.33; C197 3.21 7.73 18.50; C198 4.45 8.13 18.00; C199 5.60 8.35 18.92; O200 4.70 8.43 16.76; H201 0.73 7.60 19.40; H202 0.26 6.50 18.07; H203 0.07 8.23 17.88; H204 3.12 7.67 19.57; H205 6.39 7.64 18.64; H206 5.34 8.20 19.96; H207 6.01 9.35 18.76"}, "run_times": ["search for a molecule's low forms with the learned potential OrbMol-v2, 2 runs (2 to 15 atoms): 16 to 105 s each on 8 vCPUs (AMD EPYC).", "search for the step's paths with the learned potential PET-MAD and D3(BJ) (207 atoms): 12,606 s on 16 vCPUs (AMD EPYC).", "r²SCAN+rVV10 relaxation, with the learned potential PET-MAD choosing the steps, 11 runs (192 to 207 atoms): 59 to 1,239 s each on 16 vCPUs (AMD EPYC, AMD EPYC 9755, Intel Xeon, Intel Xeon Platinum 8488C).", "r²SCAN+rVV10 single point, with a search for lower electronic states, 16 runs (192 to 207 atoms): 102 to 725 s each on 16 vCPUs (AMD EPYC, AMD EPYC 9755, Intel Xeon, Intel Xeon 6975P-C).", "r²SCAN+rVV10 relaxation of a molecule in the DFT code, with the learned potential PET-MAD choosing the steps, 4 runs (2 to 15 atoms): 11 to 29 s each on 8 vCPUs (AMD EPYC, AMD EPYC 9755).", "r²SCAN+rVV10 single point of a molecule in the DFT code, with a search for lower electronic states, 6 runs (2 to 15 atoms): 13 to 48 s each on 8 vCPUs (AMD EPYC, AMD EPYC 9755).", "r²SCAN+rVV10 search for saddles and their ends in the DFT code, with the learned potential PET-MAD choosing the steps, 2 runs (207 atoms): 1,356 to 5,933 s each on 16 vCPUs (Intel Xeon, Intel Xeon 6975P-C).", "rev-vdW-DF2 single point of a molecule in the DFT code, with a search for lower electronic states, 4 runs (2 to 15 atoms): 14 to 31 s each on 8 vCPUs (AMD EPYC).", "RPBE single point of a molecule in the DFT code, with a search for lower electronic states, 4 runs (2 to 15 atoms): 8 to 18 s each on 8 vCPUs (AMD EPYC).", "HSE06-D3(BJ) single point of a molecule in the DFT code, with a search for lower electronic states, 3 runs (2 to 15 atoms): 13 to 35 s each on 8 vCPUs (AMD EPYC).", "ωB97M-V single point of a molecule in the DFT code, with a search for lower electronic states, 3 runs (2 to 15 atoms): 36 to 111 s each on 8 vCPUs (AMD EPYC).", "rev-vdW-DF2 single point, with a search for lower electronic states, 3 runs (192 to 205 atoms): 66 to 200 s each on 16 vCPUs (AMD EPYC).", "RPBE single point, with a search for lower electronic states, 3 runs (192 to 205 atoms): 50 to 183 s each on 16 vCPUs (AMD EPYC, Intel Xeon 6975P-C).", "HSE06-D3(BJ) single point, with a search for lower electronic states, 2 runs (192 atoms): 19 to 21 s each on one H200.", "ωB97M-V single point, with a search for lower electronic states, 2 runs (192 atoms): 53 to 58 s each on one H200.", "rev-vdW-DF2 single points on 2 structures in the DFT code, with a search for lower electronic states (207 atoms): 372 s on 16 vCPUs (Intel Xeon 6975P-C).", "RPBE single points on 2 structures in the DFT code, with a search for lower electronic states (207 atoms): 144 s on 16 vCPUs (AMD EPYC).", "HSE06-D3(BJ) single points on 2 structures in the DFT code, with a search for lower electronic states (207 atoms): 50 s on one H100.", "ωB97M-V single points on 2 structures in the DFT code, with a search for lower electronic states (207 atoms): 144 s on one H100.", "r²SCAN+rVV10 force constants by finite differences in the DFT code, 8 runs (192 to 207 atoms): 1,367 to 4,118 s each on 16 vCPUs (AMD EPYC, AMD EPYC 9755, Intel Xeon, Intel Xeon 6975P-C).", "r²SCAN+rVV10 force constants by finite differences in the DFT code, 3 runs (2 to 15 atoms): 41 to 205 s each on 8 vCPUs (AMD EPYC).", "rev-vdW-DF2 single points on 4 structures in the DFT code, with a search for lower electronic states (207 atoms): 839 s on 16 vCPUs (AMD EPYC 9755).", "RPBE single points on 4 structures in the DFT code, with a search for lower electronic states (207 atoms): 649 s on 16 vCPUs (AMD EPYC 9755).", "HSE06-D3(BJ) single points on 4 structures in the DFT code, with a search for lower electronic states (207 atoms): 102 s on one H100.", "ωB97M-V single points on 4 structures in the DFT code, with a search for lower electronic states (207 atoms): 265 s on one H100.", "search for low forms with the learned potential PET-MAD and D3(BJ) (205 atoms): 4,072 s on 16 vCPUs (AMD EPYC).", "HSE06-D3(BJ) single point, with a search for lower electronic states (205 atoms): 27 s on one H100.", "ωB97M-V single point, with a search for lower electronic states (205 atoms): 85 s on one H100.", "r²SCAN+rVV10 relaxation of a molecule in the DFT code, with the learned potential OrbMol-v2 choosing the steps, 2 runs (2 to 15 atoms): 12 to 28 s each on 16 vCPUs (AMD EPYC).", "HSE06-D3(BJ) single point of a molecule in the DFT code, with a search for lower electronic states (15 atoms): 13 s on one H200.", "ωB97M-V single point of a molecule in the DFT code, with a search for lower electronic states (15 atoms): 21 s on one H200."]}